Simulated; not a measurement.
{"formula": "HfNb3Zn8", "space_group": "P3m1", "property": "orbital make-up of the electronic states", "method": {"name": "r²SCAN, with Löwdin's projections of the states", "program": "our DFT code", "known_error": "In our tests on 61 crystals, our DFT code and VASP agreed within 0.05 eV on a centre and 1 point on a share nine times in ten, but another choice of orbitals often changes a share by 10 to 60% of itself, and typically moves a centre by 0.1 eV, or by 0.3 for an early metal's d and 0.7 for a metal's p."}, "notes": ["Our DFT code projects the states on free atoms' orbitals, made orthogonal by Löwdin's method, and our own script averages over energy, so counts and shares are approximate.", "A shell's centre is the mean energy of the middle 80% of its filled states, over all its element's atoms, and its marks are the means around their 10% and 90% points. Its count includes its share of the bonds, so a formally empty shell has one too.", "In our tests against measurement (in arXiv:1505.05245 and arXiv:2007.11150), r²SCAN put the d states of Zn and Cd 1.6 to 3.2 eV too high.", "Energies are from the Fermi level, and states are counted down to −17 eV. A shell may have gaps between its marks, so its centre is a mean and needn't be a level. Weight in a distant band can pull a mark far out, and the centre too.", "Densities of states are of both spins, and are converged to about 5%, except beside narrow peaks and in dips. Those at the Fermi level are averaged over about 0.1 eV, so beside a steep edge they take in its tail.", "The rest of the states lies in shells that aren't named, such as most elements' outer s, or in no orbital, as between the atoms. Most metals' empty p shells aren't projected on, so their neighbours' counts and shares take in part of that weight.", "These states are calculated without spin–orbit coupling, which would split Hf 5d.", "The remaining notes are on the crystal's structure and ground state.", "r²SCAN can give a metal moments that are too large, or that the real one lacks, and can choose the wrong order."], "values": {"filled_shells": {"Hf 5d": {"electrons_per_atom": 3.6, "centre_eV": -1.88, "lower_mark_eV": -6.1, "upper_mark_eV": -0.3}, "Nb 4d": {"electrons_per_atom": 4.8, "centre_eV": -1.52, "lower_mark_eV": -5.1, "upper_mark_eV": -0.4}, "Zn 3d": {"electrons_per_atom": 9.9, "centre_eV": -7.39, "lower_mark_eV": -8.0, "upper_mark_eV": -6.8}}, "states_at_the_fermi_level_per_eV_per_atom": 0.49, "mean_states_per_eV_per_atom_in_ranges_from_the_fermi_level": {"−1.5 to 0 eV": 0.79, "−0.3 to 0 eV": 0.51, "0 to 0.3 eV": 0.46, "0 to 1.5 eV": 0.35}, "shares_at_the_fermi_level_percent": {"Nb 4d": 55, "Hf 5d": 20, "Zn 3d": 2, "the rest": 22}, "states_at_the_fermi_level_per_eV_per_atom_of_its_element": {"Hf 5d": 1.2, "Nb 4d": 1.08, "Zn 3d": 0.016}}, "structure": {"cell": {"a": 5.069, "c": 8.142}, "sites": [["Hf", "1a", 0, 0, 0], ["Nb", "1a", 0, 0, 0.3664], ["Nb", "1b", "1/3", "2/3", 0.5007], ["Nb", "1b", "1/3", "2/3", 0.859], ["Zn", "1c", "2/3", "1/3", 0.4313], ["Zn", "1c", "2/3", "1/3", 0.9304], ["Zn", "3d", 0.4941, 0.5059, 0.1853], ["Zn", "3d", 0.8386, 0.1614, 0.6784]], "relaxed_in": "r²SCAN", "starting_structure": "a calculated one from the Alexandria database"}, "ground_state": {"method": "r²SCAN", "program": "our DFT code", "energy_above_hull_meV_per_atom": 15, "magnetic_order": "antiferromagnetic"}, "notes_on_the_results": {"notes": ["Within 1.5 eV of the Fermi level the density of states, per eV and atom and averaged over about 0.1 eV, is highest (1.18) at −0.70 eV. It stays above half of that from −1.58 to −0.28 eV, which reaches beyond those 1.5 eV. Within 1.5 eV of the Fermi level it is lowest (0.21) at +1.20 eV."]}, "run_times": {"this_property": ["Our DFT code, r²SCAN single point with density of states, 2 runs (24 atoms, 900-point k-mesh for the density of states, spin-polarised): 5.0 min (192 k-points) and 8.6 min (576 k-points) on 16 vCPUs (AMD EPYC)."]}}